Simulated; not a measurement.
{"material": "monolayer MoS₂ on IrO₂(110)", "family": "contacts to monolayer semiconductors", "design": {"channel": "MoS2", "contact": "IrO2", "face": null}, "system": "monolayer MoS₂ on IrO₂(110)", "channel": "MoS₂", "contact": "IrO₂", "contact_structure": "rutile", "contact_face": "(110)", "method": "One unstrained sheet on a slab of the contact, relaxed in r²SCAN+rVV10 by our DFT code, with 0.1 eV of Gaussian smearing, from a structure that the learned potential PET-MAD had chosen and relaxed. The free sheet's HSE06 band edges, with spin–orbit shifts from r²SCAN in VASP, are placed by the electrostatic potential at the sheet's innermost atoms. The values are the cells' weighted mean.", "check_against_measurements": {"summary": "Against published spectra of 18 monolayers on clean conductors (such as those of Bruix et al.), hole barriers were 0.20 eV off (root mean square, and 0.64 at worst), and the change from one channel to another 0.13 eV off, while three monolayer transistors' electron barriers (Xing et al. and Liu et al.) were 0.16 to 0.63 eV under the calculated ones. The change from one contact to another is much less sure: in those spectra it was 0.23 eV off, no better than predicting no change (0.20), and in devices, mostly of thicker flakes that were calculated as one sheet, it was 0.34 eV off against 0.42, a gain that rests on one laboratory's series, with only 5 of 14 large calculated changes measured at half their size or more. One more measured contact gave no result, as its relaxation didn't settle. A later comparison, with one spectrum each of MoSSe, WSSe, PtTe₂, phosphorene, arsenene and PbI₂ (such as that of Sakano et al.), was worse: their hole barriers were 0.38 eV off (0.73 for phosphorene), and a change of channel 0.41 eV, against 0.73 for predicting none. Beyond those, only the dichalcogenides of Mo and W, PtSe₂, InSe and GaSe were compared. The other properties, the metallic compounds and most of the other contacts weren't.", "properties": {"electron barrier": {"bar": "missed, with an error of 0.23 eV in a change of contact in spectra, against 0.20 for predicting no change, though it met the bar in devices and, over all the spectra, for a change of channel", "least_change_taken_as_resolved": "0.45 eV"}, "hole barrier": {"bar": "missed, with an error of 0.23 eV in a change of contact in spectra, against 0.20 for predicting no change, though it met the bar in devices and, over all the spectra, for a change of channel", "least_change_taken_as_resolved": "0.45 eV"}}, "failed": {"a barrier's change between two contacts, against spectra": "an error in a change of 0.23 eV, against a bar of 0.40 and 0.20 for predicting no change, though it beat that against devices"}}, "limits": "This is an ideal, clean and static contact to an undoped sheet, unlike a metal that is evaporated straight onto one. The free sheet's edges are moved rigidly, which leaves out the contact's screening of the gap and the mixing of their states. Barriers read from transistors can be far lower. Only pure Fe, Co and Ni have spin, and no charge density wave is looked for. The sheet can shift one thin slab's work function by up to about 0.3 eV.", "caution": "Some of these results are doubtful; see the notes after them.", "definitions": "The electron barrier is the sheet's conduction edge less the Fermi level, and the hole barrier the Fermi level less its valence edge. The spacing is between the two facing planes of atoms. The work of separation parts the two without letting either relax.", "free_sheet": {"structure": "2H", "lattice_A": [3.172, 3.172], "ionisation_energy_eV": 6.305, "electron_affinity_eV": 4.228}, "values": {"electron_barrier_eV": 1.081, "hole_barrier_eV": 0.997, "work_function_of_slab_underside_eV": 6.014, "vacuum_level_change_on_adding_sheet_eV": -0.708, "rigid_work_of_separation_J_per_m2": 0.685, "spacing_between_outer_planes_A": 2.047}, "cells": [{"contact_thickness": "9 planes", "contact_strains": [0.0252, -0.0429], "area_A2": 78.44, "weight": 0.5, "values": {"electron_barrier_eV": 1.076, "hole_barrier_eV": 1.002, "work_function_of_slab_underside_eV": 6.021, "vacuum_level_change_on_adding_sheet_eV": -0.72, "rigid_work_of_separation_J_per_m2": 0.688, "spacing_between_outer_planes_A": 2.044}, "largest_force_eV_per_A": 0.026, "structure_from_learned_potential": {"cell_A": [[3.172, 0.0, 0.0], [-1.586, 24.726, 0.0], [0.0, 0.0, 28.195]], "symbols": ["Mo", "S", "S", "Mo", "S", "S", "Mo", "S", "S", "Mo", "S", "S", "Mo", "S", "S", "Mo", "S", "S", "Mo", "S", "S", "Mo", "S", "S", "Mo", "S", "S", "O", "O", "O", "O", "O", "O", "O", "O", "O", "O", "O", "O", "Ir", "Ir", "Ir", "Ir", "Ir", "Ir", "Ir", "Ir", "O", "O", "O", "O", "O", "O", "O", "O", "O", "O", "O", "O", "O", "O", "O", "O", "Ir", "Ir", "Ir", "Ir", "Ir", "Ir", "Ir", "Ir", "O", "O", "O", "O", "O", "O", "O", "O", "O", "O", "O", "O", "O", "O", "O", "O", "Ir", "Ir", "Ir", "Ir", "Ir", "Ir", "Ir", "Ir", "O", "O", "O", "O"], "positions_A": [[3.158, 1.105, 19.34], [3.128, 2.894, 20.922], [3.123, 2.967, 17.769], [4.706, 3.832, 19.384], [4.692, 5.59, 21.049], [4.68, 5.744, 17.972], [3.103, 6.589, 19.548], [3.119, 8.375, 21.156], [3.114, 8.459, 18.034], [4.708, 9.322, 19.62], [4.734, 11.14, 21.195], [4.73, 11.148, 18.086], [3.157, 12.057, 19.635], [3.191, 13.926, 21.16], [3.198, 13.868, 18.057], [4.787, 14.816, 19.584], [4.803, 16.71, 21.056], [4.811, 16.575, 17.942], [3.224, 17.553, 19.459], [3.229, 19.447, 20.948], [3.245, 19.345, 17.874], [4.818, 20.32, 19.362], [4.789, 22.188, 20.843], [4.798, 22.095, 17.696], [3.198, 23.048, 19.261], [3.166, 24.864, 20.863], [3.167, 24.934, 17.812], [-1.213, 18.517, 15.664], [-0.792, 12.356, 15.675], [-0.371, 6.164, 15.659], [0.001, -0.05, 15.646], [0.554, 16.621, 14.545], [0.98, 10.431, 14.591], [1.376, 4.243, 14.581], [0.156, 22.796, 14.535], [0.206, 20.464, 14.617], [0.608, 14.28, 14.591], [1.034, 8.085, 14.559], [1.427, 1.903, 14.592], [-1.007, 15.451, 14.49], [-0.576, 9.258, 14.492], [-0.182, 3.073, 14.535], [-1.406, 21.635, 14.532], [0.384, 18.543, 14.511], [0.795, 12.356, 14.524], [1.205, 6.163, 14.506], [1.587, -0.015, 14.494], [-1.19, 18.544, 13.264], [-0.793, 12.363, 13.264], [-0.396, 6.181, 13.264], [0.0, 0.0, 13.264], [-1.388, 21.635, 12.554], [-0.991, 15.454, 12.554], [-0.595, 9.272, 12.554], [-0.198, 3.091, 12.554], [0.321, 19.726, 11.32], [0.717, 13.545, 11.32], [1.114, 7.363, 11.32], [1.51, 1.182, 11.32], [0.076, 23.544, 11.32], [0.472, 17.362, 11.32], [0.869, 11.181, 11.32], [1.265, 4.999, 11.32], [-1.19, 18.544, 11.325], [-0.793, 12.363, 11.325], [-0.396, 6.181, 11.325], [0.0, 0.0, 11.325], [0.198, 21.635, 11.325], [0.595, 15.454, 11.325], [0.991, 9.272, 11.325], [1.388, 3.091, 11.325], [-1.388, 21.635, 10.096], [-0.991, 15.454, 10.096], [-0.595, 9.272, 10.096], [-0.198, 3.091, 10.096], [0.0, 0.0, 9.389], [-1.19, 18.544, 9.389], [-0.793, 12.363, 9.389], [-0.396, 6.181, 9.389], [0.122, 22.817, 8.06], [0.519, 16.636, 8.06], [0.916, 10.454, 8.06], [1.312, 4.273, 8.06], [1.464, 1.909, 8.06], [0.274, 20.453, 8.06], [0.671, 14.272, 8.06], [1.067, 8.09, 8.06], [-1.388, 21.635, 8.151], [-0.991, 15.454, 8.151], [-0.595, 9.272, 8.151], [-0.198, 3.091, 8.151], [1.586, 0.0, 8.151], [0.396, 18.544, 8.151], [0.793, 12.363, 8.151], [1.19, 6.181, 8.151], [0.0, 0.0, 7.0], [-1.19, 18.544, 7.0], [-0.793, 12.363, 7.0], [-0.396, 6.181, 7.0]]}, "structure_after_dft": {"cell_A": [[3.172, 0.0, 0.0], [-1.586, 24.726, 0.0], [0.0, 0.0, 28.195]], "symbols": ["Mo", "S", "S", "Mo", "S", "S", "Mo", "S", "S", "Mo", "S", "S", "Mo", "S", "S", "Mo", "S", "S", "Mo", "S", "S", "Mo", "S", "S", "Mo", "S", "S", "O", "O", "O", "O", "O", "O", "O", "O", "O", "O", "O", "O", "Ir", "Ir", "Ir", "Ir", "Ir", "Ir", "Ir", "Ir", "O", "O", "O", "O", "O", "O", "O", "O", "O", "O", "O", "O", "O", "O", "O", "O", "Ir", "Ir", "Ir", "Ir", "Ir", "Ir", "Ir", "Ir", "O", "O", "O", "O", "O", "O", "O", "O", "O", "O", "O", "O", "O", "O", "O", "O", "Ir", "Ir", "Ir", "Ir", "Ir", "Ir", "Ir", "Ir", "O", "O", "O", "O"], "positions_A": [[3.144, 1.098, 19.108], [3.092, 2.894, 20.66], [3.085, 2.977, 17.483], [4.666, 3.847, 19.134], [4.644, 5.548, 20.868], [4.628, 5.789, 17.806], [3.052, 6.581, 19.391], [3.069, 8.348, 21.02], [3.059, 8.481, 17.884], [4.66, 9.319, 19.497], [4.696, 11.126, 21.092], [4.69, 11.153, 17.986], [3.121, 12.057, 19.538], [3.174, 13.923, 21.067], [3.18, 13.857, 17.958], [4.774, 14.801, 19.482], [4.812, 16.724, 20.91], [4.821, 16.514, 17.791], [3.234, 17.542, 19.294], [3.248, 19.458, 20.763], [3.263, 19.307, 17.698], [4.836, 20.295, 19.154], [4.8, 22.205, 20.558], [4.817, 22.025, 17.395], [3.206, 23.049, 18.971], [3.159, 24.841, 20.622], [3.157, 24.961, 17.596], [-1.22, 18.498, 15.694], [-0.792, 12.379, 15.717], [-0.365, 6.198, 15.688], [0.001, -0.06, 15.655], [0.547, 16.633, 14.567], [0.992, 10.444, 14.633], [1.381, 4.263, 14.632], [0.148, 22.813, 14.558], [0.198, 20.457, 14.651], [0.6, 14.284, 14.62], [1.044, 8.088, 14.579], [1.43, 1.896, 14.61], [-1.017, 15.462, 14.557], [-0.562, 9.263, 14.564], [-0.177, 3.078, 14.627], [-1.418, 21.646, 14.624], [0.38, 18.542, 14.536], [0.794, 12.365, 14.557], [1.206, 6.176, 14.533], [1.586, -0.013, 14.505], [-1.19, 18.544, 13.33], [-0.793, 12.363, 13.33], [-0.396, 6.181, 13.33], [0.0, 0.0, 13.33], [-1.388, 21.635, 12.638], [-0.991, 15.454, 12.638], [-0.595, 9.272, 12.638], [-0.198, 3.091, 12.638], [0.321, 19.726, 11.39], [0.717, 13.545, 11.39], [1.114, 7.363, 11.39], [1.51, 1.182, 11.39], [0.076, 23.544, 11.39], [0.472, 17.362, 11.39], [0.869, 11.181, 11.39], [1.265, 4.999, 11.39], [-1.19, 18.544, 11.393], [-0.793, 12.363, 11.393], [-0.396, 6.181, 11.393], [0.0, 0.0, 11.393], [0.198, 21.635, 11.393], [0.595, 15.454, 11.393], [0.991, 9.272, 11.393], [1.388, 3.091, 11.393], [-1.388, 21.635, 10.16], [-0.991, 15.454, 10.16], [-0.595, 9.272, 10.16], [-0.198, 3.091, 10.16], [0.0, 0.0, 9.443], [-1.19, 18.544, 9.443], [-0.793, 12.363, 9.443], [-0.396, 6.181, 9.443], [0.122, 22.817, 8.161], [0.519, 16.636, 8.161], [0.916, 10.454, 8.161], [1.312, 4.273, 8.161], [1.464, 1.909, 8.161], [0.274, 20.453, 8.161], [0.671, 14.272, 8.161], [1.067, 8.09, 8.161], [-1.388, 21.635, 8.228], [-0.991, 15.454, 8.228], [-0.595, 9.272, 8.228], [-0.198, 3.091, 8.228], [1.586, 0.0, 8.228], [0.396, 18.544, 8.228], [0.793, 12.363, 8.228], [1.19, 6.181, 8.228], [0.0, 0.0, 7.058], [-1.19, 18.544, 7.058], [-0.793, 12.363, 7.058], [-0.396, 6.181, 7.058]]}}, {"contact_thickness": "12 planes", "contact_strains": [0.0252, -0.0429], "area_A2": 78.44, "weight": 0.5, "values": {"electron_barrier_eV": 1.086, "hole_barrier_eV": 0.992, "work_function_of_slab_underside_eV": 6.007, "vacuum_level_change_on_adding_sheet_eV": -0.696, "rigid_work_of_separation_J_per_m2": 0.682, "spacing_between_outer_planes_A": 2.05}, "largest_force_eV_per_A": 0.022, "structure_from_learned_potential": {"cell_A": [[3.172, 0.0, 0.0], [-1.586, 24.726, 0.0], [0.0, 0.0, 31.375]], "symbols": ["Mo", "S", "S", "Mo", "S", "S", "Mo", "S", "S", "Mo", "S", "S", "Mo", "S", "S", "Mo", "S", "S", "Mo", "S", "S", "Mo", "S", "S", "Mo", "S", "S", "O", "O", "O", "O", "O", "O", "O", "O", "O", "O", "O", "O", "Ir", "Ir", "Ir", "Ir", "Ir", "Ir", "Ir", "Ir", "O", "O", "O", "O", "O", "O", "O", "O", "O", "O", "O", "O", "O", "O", "O", "O", "Ir", "Ir", "Ir", "Ir", "Ir", "Ir", "Ir", "Ir", "O", "O", "O", "O", "O", "O", "O", "O", "O", "O", "O", "O", "O", "O", "O", "O", "Ir", "Ir", "Ir", "Ir", "Ir", "Ir", "Ir", "Ir", "O", "O", "O", "O", "O", "O", "O", "O", "Ir", "Ir", "Ir", "Ir", "Ir", "Ir", "Ir", "Ir", "O", "O", "O", "O", "O", "O", "O", "O", "O", "O", "O", "O"], "positions_A": [[0.818, 10.688, 22.457], [0.787, 12.502, 24.059], [0.788, 12.572, 21.006], [2.365, 13.469, 22.536], [2.336, 15.258, 24.118], [2.331, 15.33, 20.967], [0.742, 16.196, 22.579], [0.728, 17.958, 24.239], [0.716, 18.105, 21.162], [2.311, 18.953, 22.735], [2.326, 20.742, 24.34], [2.321, 20.82, 21.217], [0.743, 21.686, 22.802], [0.769, 23.505, 24.375], [0.764, 23.51, 21.265], [2.364, 24.42, 22.815], [2.397, 26.29, 24.34], [2.405, 26.233, 21.237], [0.821, 27.179, 22.764], [0.836, 29.071, 24.238], [0.844, 28.941, 21.124], [2.43, 29.918, 22.642], [2.435, 31.808, 24.135], [2.451, 31.713, 21.06], [0.852, 32.684, 22.552], [0.823, 34.55, 24.037], [0.832, 34.463, 20.891], [-1.164, 18.527, 18.842], [-0.792, 12.314, 18.83], [-0.42, 6.155, 18.847], [0.001, -0.006, 18.857], [0.583, 16.607, 17.754], [0.95, 10.433, 17.71], [1.347, 4.258, 17.721], [0.186, 22.794, 17.766], [0.241, 20.449, 17.735], [0.634, 14.266, 17.766], [1.001, 8.1, 17.791], [1.402, 1.917, 17.766], [-0.975, 15.436, 17.701], [-0.612, 9.271, 17.699], [-0.213, 3.088, 17.661], [-1.37, 21.621, 17.664], [0.412, 18.527, 17.688], [0.794, 12.347, 17.676], [1.177, 6.18, 17.692], [1.588, -0.006, 17.705], [-1.19, 18.544, 16.449], [-0.793, 12.363, 16.449], [-0.396, 6.181, 16.449], [0.0, 0.0, 16.449], [-1.388, 21.635, 15.723], [-0.991, 15.454, 15.723], [-0.595, 9.272, 15.723], [-0.198, 3.091, 15.723], [0.321, 19.726, 14.51], [0.717, 13.545, 14.51], [1.114, 7.363, 14.51], [1.51, 1.182, 14.51], [0.076, 23.544, 14.51], [0.472, 17.362, 14.51], [0.869, 11.181, 14.51], [1.265, 4.999, 14.51], [-1.19, 18.544, 14.512], [-0.793, 12.363, 14.512], [-0.396, 6.181, 14.512], [0.0, 0.0, 14.512], [0.198, 21.635, 14.512], [0.595, 15.454, 14.512], [0.991, 9.272, 14.512], [1.388, 3.091, 14.512], [-1.388, 21.635, 13.276], [-0.991, 15.454, 13.276], [-0.595, 9.272, 13.276], [-0.198, 3.091, 13.276], [0.0, 0.0, 12.553], [-1.19, 18.544, 12.553], [-0.793, 12.363, 12.553], [-0.396, 6.181, 12.553], [0.122, 22.817, 11.314], [0.519, 16.636, 11.314], [0.916, 10.454, 11.314], [1.312, 4.273, 11.314], [1.464, 1.909, 11.314], [0.274, 20.453, 11.314], [0.671, 14.272, 11.314], [1.067, 8.09, 11.314], [-1.388, 21.635, 11.319], [-0.991, 15.454, 11.319], [-0.595, 9.272, 11.319], [-0.198, 3.091, 11.319], [1.586, 0.0, 11.319], [0.396, 18.544, 11.319], [0.793, 12.363, 11.319], [1.19, 6.181, 11.319], [0.0, 0.0, 10.102], [-1.19, 18.544, 10.102], [-0.793, 12.363, 10.102], [-0.396, 6.181, 10.102], [-0.198, 3.091, 9.386], [-1.388, 21.635, 9.386], [-0.991, 15.454, 9.386], [-0.595, 9.272, 9.386], [0.0, 0.0, 8.152], [-1.19, 18.544, 8.152], [-0.793, 12.363, 8.152], [-0.396, 6.181, 8.152], [1.388, 3.091, 8.152], [0.198, 21.635, 8.152], [0.595, 15.454, 8.152], [0.991, 9.272, 8.152], [1.51, 1.182, 8.061], [0.321, 19.726, 8.061], [0.717, 13.545, 8.061], [1.114, 7.363, 8.061], [1.265, 4.999, 8.061], [0.076, 23.544, 8.061], [0.472, 17.362, 8.061], [0.869, 11.181, 8.061], [-0.198, 3.091, 7.0], [-1.388, 21.635, 7.0], [-0.991, 15.454, 7.0], [-0.595, 9.272, 7.0]]}, "structure_after_dft": {"cell_A": [[3.172, 0.0, 0.0], [-1.586, 24.726, 0.0], [0.0, 0.0, 31.375]], "symbols": ["Mo", "S", "S", "Mo", "S", "S", "Mo", "S", "S", "Mo", "S", "S", "Mo", "S", "S", "Mo", "S", "S", "Mo", "S", "S", "Mo", "S", "S", "Mo", "S", "S", "O", "O", "O", "O", "O", "O", "O", "O", "O", "O", "O", "O", "Ir", "Ir", "Ir", "Ir", "Ir", "Ir", "Ir", "Ir", "O", "O", "O", "O", "O", "O", "O", "O", "O", "O", "O", "O", "O", "O", "O", "O", "Ir", "Ir", "Ir", "Ir", "Ir", "Ir", "Ir", "Ir", "O", "O", "O", "O", "O", "O", "O", "O", "O", "O", "O", "O", "O", "O", "O", "O", "Ir", "Ir", "Ir", "Ir", "Ir", "Ir", "Ir", "Ir", "O", "O", "O", "O", "O", "O", "O", "O", "Ir", "Ir", "Ir", "Ir", "Ir", "Ir", "Ir", "Ir", "O", "O", "O", "O", "O", "O", "O", "O", "O", "O", "O", "O"], "positions_A": [[0.827, 10.686, 22.149], [0.781, 12.478, 23.8], [0.779, 12.598, 20.771], [2.353, 13.46, 22.285], [2.301, 15.256, 23.839], [2.294, 15.338, 20.664], [0.703, 16.209, 22.312], [0.68, 17.914, 24.04], [0.664, 18.147, 20.976], [2.26, 18.943, 22.56], [2.278, 20.713, 24.186], [2.268, 20.841, 21.051], [0.697, 21.682, 22.662], [0.733, 23.49, 24.255], [0.727, 23.514, 21.149], [2.331, 24.42, 22.7], [2.384, 26.286, 24.228], [2.389, 26.22, 21.119], [0.811, 27.164, 22.644], [0.848, 29.085, 24.074], [0.857, 28.88, 20.954], [2.442, 29.905, 22.459], [2.456, 31.818, 23.932], [2.471, 31.674, 20.866], [0.872, 32.658, 22.326], [0.836, 34.565, 23.735], [0.852, 34.393, 20.572], [-1.159, 18.562, 18.852], [-0.792, 12.308, 18.82], [-0.426, 6.138, 18.857], [0.001, 0.017, 18.88], [0.587, 16.627, 17.789], [0.943, 10.451, 17.719], [1.341, 4.271, 17.727], [0.198, 22.809, 17.788], [0.25, 20.452, 17.738], [0.637, 14.26, 17.768], [0.992, 8.096, 17.807], [1.394, 1.921, 17.775], [-0.971, 15.442, 17.78], [-0.624, 9.284, 17.778], [-0.223, 3.1, 17.714], [-1.356, 21.627, 17.72], [0.412, 18.54, 17.696], [0.793, 12.351, 17.669], [1.174, 6.18, 17.698], [1.587, 0.003, 17.718], [-1.19, 18.544, 16.492], [-0.793, 12.363, 16.492], [-0.396, 6.181, 16.492], [0.0, 0.0, 16.492], [-1.388, 21.635, 15.794], [-0.991, 15.454, 15.794], [-0.595, 9.272, 15.794], [-0.198, 3.091, 15.794], [0.321, 19.726, 14.564], [0.717, 13.545, 14.564], [1.114, 7.363, 14.564], [1.51, 1.182, 14.564], [0.076, 23.544, 14.564], [0.472, 17.362, 14.564], [0.869, 11.181, 14.564], [1.265, 4.999, 14.564], [-1.19, 18.544, 14.564], [-0.793, 12.363, 14.564], [-0.396, 6.181, 14.564], [0.0, 0.0, 14.564], [0.198, 21.635, 14.564], [0.595, 15.454, 14.564], [0.991, 9.272, 14.564], [1.388, 3.091, 14.564], [-1.388, 21.635, 13.342], [-0.991, 15.454, 13.342], [-0.595, 9.272, 13.342], [-0.198, 3.091, 13.342], [0.0, 0.0, 12.599], [-1.19, 18.544, 12.599], [-0.793, 12.363, 12.599], [-0.396, 6.181, 12.599], [0.122, 22.817, 11.373], [0.519, 16.636, 11.373], [0.916, 10.454, 11.373], [1.312, 4.273, 11.373], [1.464, 1.909, 11.373], [0.274, 20.453, 11.373], [0.671, 14.272, 11.373], [1.067, 8.09, 11.373], [-1.388, 21.635, 11.376], [-0.991, 15.454, 11.376], [-0.595, 9.272, 11.376], [-0.198, 3.091, 11.376], [1.586, 0.0, 11.376], [0.396, 18.544, 11.376], [0.793, 12.363, 11.376], [1.19, 6.181, 11.376], [0.0, 0.0, 10.155], [-1.19, 18.544, 10.155], [-0.793, 12.363, 10.155], [-0.396, 6.181, 10.155], [-0.198, 3.091, 9.436], [-1.388, 21.635, 9.436], [-0.991, 15.454, 9.436], [-0.595, 9.272, 9.436], [0.0, 0.0, 8.223], [-1.19, 18.544, 8.223], [-0.793, 12.363, 8.223], [-0.396, 6.181, 8.223], [1.388, 3.091, 8.223], [0.198, 21.635, 8.223], [0.595, 15.454, 8.223], [0.991, 9.272, 8.223], [1.51, 1.182, 8.157], [0.321, 19.726, 8.157], [0.717, 13.545, 8.157], [1.114, 7.363, 8.157], [1.265, 4.999, 8.157], [0.076, 23.544, 8.157], [0.472, 17.362, 8.157], [0.869, 11.181, 8.157], [-0.198, 3.091, 7.052], [-1.388, 21.635, 7.052], [-0.991, 15.454, 7.052], [-0.595, 9.272, 7.052]]}}], "notes_on_the_results": {"notes": ["in the first cell, the atoms of the sheet's lowest plane differ in height by 0.6 Å, so the barriers are means over unlike places", "in the second cell, the atoms of the sheet's lowest plane differ in height by 0.6 Å, so the barriers are means over unlike places"]}, "run_times": ["starting structure from the learned potential PET-MAD, 2 runs (99 to 123 atoms): 114 to 153 s each on 16 vCPUs (AMD EPYC).", "r²SCAN+rVV10 relaxation in our DFT code, 2 runs (99 to 123 atoms): 455 to 1,011 s each on 60 vCPUs (AMD EPYC).", "r²SCAN+rVV10 single point in our DFT code, 2 runs (99 to 123 atoms): 158 to 237 s each on 60 vCPUs (AMD EPYC).", "r²SCAN+rVV10 single points on the whole and its two parts in our DFT code, 2 runs (99 to 123 atoms): 425 to 487 s each on 60 vCPUs (AMD EPYC)."]}